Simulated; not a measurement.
{"formula": "C15H13ClN2S", "space_group": "P-1", "property": "spin–orbit splittings at the band edges", "method": {"name": "r²SCAN with spin–orbit coupling", "program": "dft", "known_error": "In our tests on 11 semiconductors with no atom heavier than tellurium, r²SCAN's split-off energies were typically 5% under the measured ones (in Carrier and Wei, arXiv:cond-mat/0403409), while its gaps are usually too narrow, and its spin splittings have had only one test against measurement (Sakano et al., arXiv:1205.3005)."}, "notes": ["The bands, and so the gap, were made self-consistent with spin–orbit coupling, with no atom moved.", "The crystal has an inversion, which with time reversal keeps every level twofold, so no band's spins are split.", "Coordinates of k are in the reciprocal axes of the conventional cell.", "The remaining notes are on the crystal's structure and ground state.", "In a crystal of molecules, the gap in r²SCAN+rVV10 was typically 35 to 45% narrower than by G₀W₀ in our tests."], "values": {"r²SCAN_gap_without_the_coupling_eV": 2.95, "r²SCAN_gap_with_the_coupling_eV": 2.95, "valence_top_at": "near k = (0.29, −0.17, 0.21)", "conduction_bottom_at": "zone-boundary point k = (0.5, 0, 0.5)", "valence_spin_splitting_meV": 0, "valence_spin_splitting_coefficient_α_eV_Å": 0, "conduction_spin_splitting_meV": 0, "conduction_spin_splitting_coefficient_α_eV_Å": 0}, "structure": {"cell": {"a": 8.701, "b": 9.034, "c": 9.812, "alpha": 64.98, "beta": 69.22, "gamma": 82.34}, "sites": [["C", "2i", 0.0079, 0.1342, 0.246], ["C", "2i", 0.077, 0.657, 0.1069], ["C", "2i", 0.0859, 0.4214, 0.8105], ["C", "2i", 0.0947, 0.8186, 0.0835], ["C", "2i", 0.1271, 0.586, 0.713], ["C", "2i", 0.2144, 0.5796, 0.0401], ["C", "2i", 0.2445, 0.9022, 0.9967], ["C", "2i", 0.3156, 0.1536, 0.5542], ["C", "2i", 0.3494, 0.4372, 0.7412], ["C", "2i", 0.3649, 0.6619, 0.9519], ["C", "2i", 0.3784, 0.8216, 0.9323], ["C", "2i", 0.3752, 0.455, 0.3786], ["C", "2i", 0.4024, 0.7251, 0.5752], ["C", "2i", 0.4327, 0.2958, 0.4506], ["C", "2i", 0.4816, 0.5867, 0.2846], ["H", "2i", -0.012, 0.8804, 0.1318], ["H", "2i", 0.0543, 0.0149, 0.3068], ["H", "2i", 0.0944, 0.1959, 0.1263], ["H", "2i", 0.1112, 0.8817, 0.7597], ["H", "2i", 0.2033, 0.4558, 0.0532], ["H", "2i", 0.2191, 0.1801, 0.6478], ["H", "2i", 0.2564, 0.0286, 0.9761], ["H", "2i", 0.2566, 0.1281, 0.4847], ["H", "2i", 0.2443, 0.4716, 0.3988], ["H", "2i", 0.3475, 0.8406, 0.5225], ["H", "2i", 0.3784, 0.0445, 0.6111], ["H", "2i", 0.4705, 0.6039, 0.8967], ["H", "2i", 0.4399, 0.7092, 0.2301], ["N", "2i", 0.2222, 0.3316, 0.8261], ["N", "2i", 0.297, 0.5944, 0.6693], ["S", "2i", 0.0142, 0.752, 0.6332], ["Cl", "2i", 0.4312, 0.078, 0.1749]], "relaxed_in": "r²SCAN+rVV10", "starting_structure": "a measured one from the Crystallography Open Database"}, "ground_state": {"method": "r²SCAN+rVV10", "program": "dft", "energy_above_hull_meV_per_atom": 224, "magnetic_order": "none"}, "notes_on_the_results": {"notes": ["Without the coupling, neither edge is a threefold level that lies clear of the other bands, so no split-off energy is given."]}, "run_times": {"this_property": ["r²SCAN single point, 2 runs (64 atoms): 7 s (18 k-points) and 33 s (64 k-points) on 16 vCPUs.", "r²SCAN single point with band energies, 2 runs (64 atoms, 18 k-points): 13 s (bands at 22 k-points) and 32 s (bands at 76 k-points) on 16 vCPUs.", "r²SCAN+SOC single point with band energies (64 atoms, 18 k-points, with a search for the band edges over many further k-points): 17 s on 16 vCPUs (AMD EPYC).", "Together these used 27 vCPU-minutes."]}}